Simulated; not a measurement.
{"material": "amorphous Ge₂₈Sb₁₉Te₂₈Se₂₅", "family": "selector and phase-change alloys", "design": {"base": "Se", "second": "Te", "second_percent": 28, "third": "Ge", "third_percent": 28, "fourth": "Sb", "fourth_percent": 19}, "nominal_atomic_percent": {"Ge": 28.0, "Sb": 19.0, "Se": 25.0, "Te": 28.0}, "method": "One cell of this glass, which learned potentials quenched from the melt and DFT then relaxed. One cell's values scatter about the glass's. The melts were cooled under a load, which was chosen to bring six trial glasses near their measured densities. So fast a quench leaves more disorder than a real glass has, and the composition may really crystallise or unmix. VASP then calculated the cells in r²SCAN+rVV10 at one k-point, without spin. A learned potential proposes how the ions follow a strain or a field, and directions in which it slides are pinned. That can leave one cell's modulus a fifth too high. The moduli are Voigt's averages, an upper bound. Neighbours are counted within 0.4 Å of the sum of their covalent radii but not across four-membered rings, and their means are over the atoms. The mean bond length averages each kind of bond's median. The formation energy is from the elements' crystals and molecules, with no correction. The electrons' responses are plain r²SCAN's. The spectrum is of independent electrons on a finer mesh, with the empty bands raised by HSE06's shift. Tauc's line is fitted where α is 100,000 to 400,000 per cm. The index is at 1550 nm, from that spectrum alone. The index leaves out the defects' absorption, below the Tauc gap or under 0.25 eV in r²SCAN. A nearly gapless cell's index can be a fifth from the others'.", "check_against_measurements": {"summary": "Against measurements on chalcogenide films and glasses, this method's mean error, and its root-mean-square error in a change, were: density 3% low and 4% (32 cases, and 1 with no value); Young's modulus 14% low and 20% (32 cases); index 7% high and 11% (18 cases); dielectric constant κ 4% high and 24% (8 cases, and 2 with no value); Tauc gap 22% low and 29% (27 cases). Over amorphous materials of all sorts, they were 1% high and 2% for 50 bond lengths, and 1% high and 13% for 53 coordination numbers. Between like materials the Tauc gap did no better than predicting no change. There were too few cases to judge dielectric constant κ. No formation energy or thermal conductivity was compared.", "properties": {"density": {"bar": "met", "least_change_taken_as_resolved": "10%"}, "Young's modulus": {"bar": "missed, with an error in a change of 20%, against a bar of 13% and 44% for predicting no change", "least_change_taken_as_resolved": "22%"}, "refractive index": {"bar": "missed, with an error in a change of 11%, against a bar of 3.5% and 22% for predicting no change", "least_change_taken_as_resolved": "13%"}, "mean bond length": {"bar": "missed, with an error in a change of 2.7% among films, against a bar of 2% and 22% for predicting no change", "least_change_taken_as_resolved": "4%"}, "mean coordination number": {"bar": "missed, with an error in a change of 13% (15% among films), against a bar of 10% and 69% for predicting no change", "least_change_taken_as_resolved": "17%"}}, "failed": {"Tauc gap, between like materials": "an error in a change of 29%, against a bar of 9% and 24% for predicting no change"}}, "atoms_in_the_cell": {"Ge": 27, "Sb": 18, "Se": 24, "Te": 27}, "density_g_per_cm3": 5.41, "youngs_modulus_gpa": 27.36, "mean_coordination": 2.875, "mean_bond_length_angstrom": 2.673, "formation_energy_ev_per_atom": -0.054, "bulk_modulus_gpa": 20.254, "shear_modulus_gpa": 10.73, "failures": [], "structure_from_the_learned_potential": {"cubic_cell_side_angstrom": 14.227, "positions_angstrom": {"Ge": [[3.738, 7.256, 9.484], [11.818, 1.261, 6.268], [3.566, 11.961, 7.47], [1.13, 13.65, 5.485], [3.955, 13.092, 3.124], [5.412, 12.963, 12.573], [0.348, 2.035, 11.63], [11.368, 8.57, 2.425], [1.107, 0.736, 3.365], [13.541, 9.746, 2.655], [5.112, 9.972, 7.592], [9.329, 2.557, 3.797], [4.411, 1.183, 7.427], [11.678, 6.733, 0.746], [11.279, 2.362, 13.41], [11.116, 12.285, 1.261], [5.652, 7.044, 1.265], [12.296, 12.213, 12.007], [3.961, 4.015, 12.503], [13.245, 0.755, 10.028], [5.996, 10.586, 1.599], [8.99, 3.923, 1.68], [8.956, 9.052, 7.271], [11.972, 6.238, 11.095], [13.621, 6.797, 4.604], [6.919, 13.161, 9.224], [14.201, 12.689, 9.138]], "Sb": [[6.019, 4.863, 6.93], [4.204, 10.983, 13.96], [11.575, 5.862, 8.396], [12.089, 8.74, 8.64], [1.197, 0.97, 13.894], [0.447, 5.108, 2.564], [11.208, 9.696, 5.942], [7.6, 5.936, 11.055], [7.511, 1.845, 12.63], [8.373, 13.629, 5.395], [8.111, 9.419, 0.394], [8.1, 2.754, 7.507], [6.639, 7.837, 4.837], [2.71, 10.434, 10.904], [4.592, 4.662, 2.255], [0.906, 3.126, 7.407], [0.106, 6.914, 0.177], [1.125, 5.806, 10.616]], "Se": [[12.746, 2.639, 8.573], [7.626, 12.872, 11.763], [6.26, 12.598, 2.854], [2.031, 0.461, 7.598], [7.992, 7.312, 1.917], [2.704, 12.522, 1.175], [9.23, 1.615, 0.496], [9.802, 10.375, 2.534], [2.737, 5.855, 3.629], [3.578, 1.136, 3.605], [7.261, 1.695, 4.725], [6.529, 5.259, 4.1], [11.123, 7.379, 4.552], [4.03, 3.234, 6.304], [11.293, 10.736, 13.491], [12.047, 11.617, 9.727], [5.486, 13.577, 6.445], [11.431, 4.634, 1.844], [8.318, 6.828, 6.739], [7.213, 10.546, 6.56], [0.309, 9.011, 4.711], [5.932, 8.086, 13.335], [13.219, 12.045, 2.597], [0.747, 9.309, 0.846]], "Te": [[4.248, 7.73, 6.512], [9.465, 9.095, 9.795], [3.124, 6.716, 12.368], [9.486, 14.09, 7.942], [2.666, 11.522, 4.904], [13.136, 12.831, 6.543], [10.69, 0.28, 3.812], [9.265, 3.91, 9.968], [10.116, 6.903, 12.88], [1.536, 10.053, 8.402], [12.91, 1.114, 0.917], [3.842, 13.013, 10.417], [11.041, 0.354, 11.528], [10.296, 3.813, 5.889], [14.209, 6.199, 7.144], [13.503, 4.405, 12.401], [5.92, 1.479, 9.577], [5.147, 1.004, 13.872], [13.734, 8.172, 11.436], [0.615, 12.539, 12.25], [2.4, 2.873, 10.354], [4.42, 8.852, 2.775], [5.467, 9.266, 10.127], [6.815, 4.525, 13.41], [5.236, 5.02, 9.715], [13.97, 2.645, 4.794], [2.213, 3.655, 0.396]]}}, "structure_relaxed_by_dft": {"cubic_cell_side_angstrom": 14.283, "positions_angstrom": {"Ge": [[3.803, 7.25, 9.501], [11.859, 1.204, 6.302], [3.414, 11.957, 7.457], [1.081, 13.636, 5.391], [3.953, 13.128, 3.049], [5.401, 12.95, 12.527], [0.398, 2.126, 11.6], [11.494, 8.598, 2.51], [1.008, 0.722, 3.279], [13.67, 9.759, 2.772], [5.014, 9.999, 7.543], [9.398, 2.57, 3.872], [4.395, 1.136, 7.337], [11.808, 6.713, 0.88], [11.365, 2.53, 13.362], [11.183, 12.332, 1.333], [5.768, 7.056, 1.23], [12.261, 12.439, 12.105], [3.941, 4.107, 12.517], [13.351, 0.809, 10.026], [6.082, 10.66, 1.558], [9.098, 3.932, 1.689], [8.893, 9.121, 7.379], [11.955, 6.411, 11.142], [13.665, 6.783, 4.72], [6.846, 13.106, 9.095], [0.013, 12.786, 9.217]], "Sb": [[6.165, 4.798, 6.956], [4.274, 10.932, 13.935], [11.337, 6.19, 8.404], [12.076, 9.007, 8.742], [1.176, 0.938, 13.852], [0.619, 5.056, 2.604], [11.127, 9.774, 6.039], [7.707, 5.824, 11.219], [7.544, 1.704, 12.604], [8.324, 13.609, 5.36], [8.216, 9.459, 0.367], [8.185, 2.686, 7.628], [6.726, 7.871, 4.824], [2.694, 10.397, 10.88], [4.678, 4.654, 2.312], [0.863, 3.17, 7.379], [0.192, 6.861, 0.32], [1.145, 6.05, 10.651]], "Se": [[12.839, 2.716, 8.596], [7.626, 12.993, 11.702], [6.281, 12.661, 2.845], [1.992, 0.506, 7.475], [8.095, 7.36, 1.939], [2.787, 12.561, 1.027], [9.334, 1.623, 0.364], [9.933, 10.406, 2.575], [2.88, 5.94, 3.67], [3.496, 1.098, 3.595], [7.308, 1.731, 4.844], [6.673, 5.314, 4.068], [11.156, 7.409, 4.647], [4.108, 3.242, 6.3], [11.23, 10.892, 13.506], [12.064, 11.833, 9.819], [5.451, 13.544, 6.386], [11.491, 4.647, 2.048], [8.369, 6.852, 6.929], [7.143, 10.559, 6.562], [0.254, 9.03, 4.903], [6.134, 8.16, 13.383], [13.362, 12.07, 2.62], [0.912, 9.23, 1.047]], "Te": [[4.283, 7.709, 6.484], [9.391, 9.329, 9.908], [3.225, 6.835, 12.412], [9.37, 13.739, 7.968], [2.652, 11.515, 4.783], [13.228, 12.789, 6.581], [10.698, 0.237, 3.868], [9.333, 3.779, 10.162], [10.195, 6.887, 13.093], [1.572, 9.884, 8.401], [12.938, 1.179, 0.78], [3.613, 13.125, 10.549], [11.093, 0.538, 11.488], [10.403, 3.836, 5.957], [14.073, 6.134, 7.329], [13.574, 4.528, 12.314], [5.894, 1.415, 9.491], [5.177, 0.904, 13.915], [13.745, 8.294, 11.561], [0.52, 12.624, 12.449], [2.412, 3.034, 10.257], [4.575, 8.893, 2.823], [5.447, 9.371, 10.11], [6.711, 4.393, 13.482], [5.381, 5.031, 9.738], [13.829, 2.529, 4.77], [2.326, 3.719, 0.469]]}}, "run_times": ["melt and quench on a learned NEP in LAMMPS, and an anneal on PET-MAD-S 1.6, 6 runs (96 to 104 atoms): 1,160 to 1,244 s each on 4 vCPUs (AMD EPYC).", "r²SCAN+rVV10 relaxation in VASP, 6 runs (96 to 104 atoms): 323 to 977 s each on 16 vCPUs (AMD EPYC, Intel Xeon).", "r²SCAN response to a field in VASP, 4 runs (96 to 104 atoms): 2,041 to 4,642 s each on 16 vCPUs (AMD EPYC).", "r²SCAN+rVV10 force constants in VASP, 3 runs (96 to 104 atoms): 436 to 669 s each on 16 vCPUs (AMD EPYC).", "r²SCAN+rVV10 elastic constants in VASP, 6 runs (96 to 104 atoms): 648 to 1,070 s each on 16 vCPUs (AMD EPYC).", "HSE06 levels in VASP, 4 runs (96 to 104 atoms): 162 to 263 s each on 16 vCPUs (AMD EPYC, Intel Xeon).", "r²SCAN optical spectrum in VASP, 4 runs (96 to 104 atoms): 376 to 781 s each on 16 vCPUs (AMD EPYC, Intel Xeon)."]}